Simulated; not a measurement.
{"formula": "Sr2TiO4", "space_group": "I4/mmm", "property": "the gap in a hybrid whose share of exact exchange follows the crystal's screening", "method": {"name": "a dielectric-dependent hybrid, starting from the crystal as relaxed in r²SCAN", "program": "dft", "run_in": "DD-r²SCANH with spin–orbit coupling", "in_general": "DD-r²SCANH is r²SCAN with a share 1/ε∞ of exact exchange at every range. Elements beyond Ni bring spin–orbit coupling, except beside some lanthanides. Zero-point motion, narrowing wide gaps by up to 1 eV, is omitted. Allowing for both, over 39 solids (Riemelmoser et al., 2026, Nat. Commun. 17, 8323) its mean error was 0.1 eV for gaps under 4.5 eV and 0.4 above. HSE06 rivals it only below 2 eV. The DFT code gives the permittivity and the levels, and our own scripts find the band edges among them.", "caveats": ["This hybrid has no fitted number, but its authors chose r²SCAN as its base by agreement with measured band gaps, and this crystal may have been among those compared."]}, "notes": ["The DFT code calculated the crystal as relaxed in r²SCAN, with no atom moved, in the dielectric-dependent hybrid DD-r²SCANH, which here is r²SCAN with 22.0% exact exchange at every range."], "structure": {"cell": {"a": 3.889, "c": 12.586}, "sites": [["Sr", "4e", 0, 0, 0.3547], ["Ti", "2a", 0, 0, 0], ["O", "4c", 0, 0.5, 0], ["O", "4e", 0, 0, 0.1578]], "relaxed_in": "r²SCAN", "starting_structure": "a measured one from the Crystallography Open Database"}, "values": {"band_gap_by_DD-r²SCANH_in_eV": 4.31, "excess_of_the_least_direct_gap_over_the_band_gap_by_DD-r²SCANH_in_eV": 0.16, "electronic_permittivity_by_r²SCAN": 4.55}, "notes_on_the_results": {"notes": ["That share is the inverse of the electronic permittivity, which by perturbation theory in r²SCAN is 4.55, the mean of the principal values 4.40, 4.62 and 4.62.", "Band gap in DD-r²SCANH, with spin–orbit coupling: 4.31 eV, indirect, from the zone-boundary point k = (0.5, 0.5, 0) to Γ. The least direct gap is 4.47 eV, at Γ. Without the coupling the band gap is the same. Here k is in the reciprocal axes of the conventional cell."]}, "run_times": {"this_calculation": ["r²SCAN DFPT permittivity and Born charges with their ground state (7 atoms, 147 k-points, 256-point k-mesh for the field's response in a reduced basis): 1.8 min on 4 vCPUs (AMD EPYC).", "r²SCAN-based global hybrid single point with band energies (7 atoms, 147 k-points, bands at 7 k-points): 2.0 min on 16 vCPUs (AMD EPYC).", "r²SCAN+SOC single point with band energies (7 atoms, 75 k-points, with a search for the band edges over many further k-points): 30 s on 16 vCPUs (Intel Xeon).", "r²SCAN-based global hybrid+SOC single point with band energies (7 atoms, 147 k-points, bands at 1 k-point): 3.2 min on 16 vCPUs (Intel Xeon).", "Together these used 99 vCPU-minutes."]}}